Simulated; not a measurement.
{"formula": "Ra4NpN5", "space_group": "I4", "property": "relaxed structure and formation energy", "method": {"name": "r²SCAN", "program": "dft", "known_error": "On compounds of Pa to Cm in our tests, with or without rVV10, it missed over 50 measured formation enthalpies by 0.07 to 0.08 eV per atom and 147 volumes by 2.2% on average."}, "notes": ["DFT took every step of the relaxation. No distortion of lower symmetry was looked for, except any that an order of spins or orbitals brings, so the crystal may be unstable against one.", "The values with spin–orbit coupling rest on a further run, with no atom moved. All the others leave it out. With Pa to Cm we haven't tested the coupling's effect on the formation energy against measurement, and it can differ much between functionals and between programs.", "The hull is built from a list of measured and predicted phases of these elements, in the same method. Most of those were relaxed by a learned potential and then loosely by DFT, which in a few left the potential's cell as it was.", "In our tests the cohesive energies of Th to Cm missed by up to 1 eV per atom.", "A label such as N1 counts that element's sites, in the structure's order.", "The formation energy is relative to bcc Ra, α-Np and N₂ molecules.", "Our list of phases has no other structure of this formula, so none was compared.", "Nearly all the compounds of Ra from which the hull is built are copies of like elements' compounds, so a missing competing phase is likelier than usual.", "Radium and neptunium have no stable isotopes, so this crystal is radioactive.", "With spin–orbit coupling a gap in r²SCAN is usually too narrow, so it needn't be nearer the real one than the gap without."], "caution": "Some of these results are doubtful; see the notes after them.", "values": {"formation_energy_eV_per_atom": -0.747, "energy_above_hull_meV_per_atom": 36, "cohesive_energy_eV_per_atom": 4.16, "band_gap_eV": 0.58, "gap_is_direct": false, "least_direct_gap_eV": 0.71, "density_g_per_cm3": 9.18, "volume_Å3_per_atom": 21.9, "magnetic_order": "none", "formation_energy_with_spin_orbit_eV_per_atom": -0.78, "band_gap_with_spin_orbit_eV": 0.43, "least_direct_gap_with_spin_orbit_eV": 0.56, "dimensions_of_bonding": 3, "is_polar": true, "nearest_neighbours_Å": {"Np–N": 2.07, "Ra–N": 2.78}, "neighbours": {"Ra": "6 N (5 at 2.78 to 2.96 and 1 at 3.49 Å)", "Np": "5 N (4 at 2.07 and 1 at 2.18 Å) [NpN₅ square pyramid]", "N1": "1 Np at 2.18 Å and 4 Ra at 2.80 Å", "N2": "1 Np at 2.07 Å and 5 Ra (4 at 2.78 to 2.96 and 1 at 3.49 Å)"}, "shortest_distances_of_other_pairs_Å": {"Ra–Ra": 3.88, "Ra–Np": 3.9}, "lowest_mixture_of_other_formulas": [{"formula": "Ra2NpN3", "space_group": "Cmme", "share_of_atoms": 0.6, "formation_energy_eV_per_atom": -1.0, "structure_is_by_analogy": true}, {"formula": "RaN2", "space_group": "C2/c", "share_of_atoms": 0.2, "formation_energy_eV_per_atom": -0.538, "structure_is_by_analogy": true}, {"formula": "Ra2N", "space_group": "R-3m", "share_of_atoms": 0.2, "formation_energy_eV_per_atom": -0.375, "structure_is_by_analogy": true}], "energy_above_that_mixture_meV_per_atom": 36}, "structure": {"cell": {"a": 8.754, "c": 5.716}, "sites": [["Ra", "8c", 0.1011, 0.2963, 0], ["Np", "2a", 0, 0, 0.4844], ["N", "2a", 0, 0, 0.1025], ["N", "8c", 0.0813, 0.2211, 0.5038]], "relaxed_in": "r²SCAN", "before_relaxation": {"source": "a guess, made by putting other elements into another crystal's structure, with its cell estimated from like compounds, by learned potentials and a fit to DFT's volumes", "space_group": "I4", "cell": {"a": 8.885, "c": 5.778}, "sites": [["Ra", "8c", 0.1052, 0.2936, 0], ["Np", "2a", 0, 0, 0.482], ["N", "2a", 0, 0, 0.0968], ["N", "8c", 0.0764, 0.2283, 0.5007]]}}, "notes_on_the_results": {"notes": ["With a gap as narrow as this crystal's, r²SCAN can put the wrong valley lowest, as it does in Ge.", "Through its 6 N, Ra shares edges with 9 Ra and 2 Np, and corners with 5 Ra (Ra–N–Ra 151 to 156°) and 2 Np. Through its 5 N, Np shares edges with 8 Ra, and corners with 8 Ra.", "The relaxed crystal is itself among the listed phases, one built by analogy with a form of Ba₄NpN₅.", "No moments survive from a start with parallel spins.", "The band gap is indirect, from the zone-boundary point k = (0.5, 0.5, 0) to a point near k = (1, 0, 0.18). The least direct gap lies at the zone-boundary point k = (0.5, 0.5, 0). Here k is in the reciprocal axes of the conventional cell.", "Spin–orbit coupling changes the gap by at most a third, and on average narrows the direct gaps by under a third of the least one, so the bands are taken not to be inverted by it.", "At its size, the gap in r²SCAN is typically 20 to 40% too narrow, by our tests, and can be under half the real one."]}, "run_times": {"relaxation_and_ground_state": ["r²SCAN single point, 4 runs (10 atoms): from 31 s (48 k-points) to 1.7 min (45 k-points, spin-polarised) on 4 vCPUs (Intel Xeon), summing to 4.2 min.", "r²SCAN single point (10 atoms, 45 k-points, spin-polarised): 57 s on 16 vCPUs (Intel Xeon).", "r²SCAN relaxation (10 atoms, 96 k-points, 9 steps): 2.7 min on 4 vCPUs (Intel Xeon).", "r²SCAN single point with band energies (10 atoms, 96 k-points, bands at 91 k-points): 36 s on 16 vCPUs (Intel Xeon).", "r²SCAN single point with band energies, 2 runs (10 atoms, 96 k-points): 43 s (bands at 31 k-points) and 53 s (bands at 13 k-points) on 4 vCPUs (Intel Xeon).", "r²SCAN+SOC single point with band energies, 2 runs (10 atoms, 48 k-points): 54 s (bands at 11 k-points) and 2.4 min (with a search for the band edges over many further k-points) on 16 vCPUs (Intel Xeon).", "Together these used 1.9 vCPU-hours."]}}